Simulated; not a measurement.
{"formula": "NiFe2Te2", "space_group": "Ibam", "property": "altermagnetism and spin splitting", "method": {"name": "r²SCAN+rVV10", "program": "dft", "known_error": "Its classing of a given order agreed with a second analysis for all 137 antiferromagnets in our tests, so it is as sure as the calculated order and structure."}, "notes": ["These values belong to the calculated collinear order, which may well not be the real one, and another order would have others.", "The values leave out spin–orbit coupling.", "The remaining notes are on the crystal's structure and ground state.", "r²SCAN+rVV10 can give a metal moments that are too large, or that the real one lacks, and can choose the wrong order."], "caution": "The crystal's structure or ground state is in some doubt; see the notes after the results.", "structure": {"cell": {"a": 6.13, "b": 14.004, "c": 4.703}, "sites": [["Ni", "4a", 0, 0, 0.25], ["Fe", "8j", 0.1477, 0.4429, 0], ["Te", "8j", 0.2368, 0.1335, 0]], "relaxed_in": "r²SCAN+rVV10", "starting_structure": "a calculated one from the Alexandria database"}, "values": {"is_altermagnet": false, "largest_spin_moment_within_a_sphere_μB": 3.0, "best_other_order_less_best_altermagnet_meV_per_magnetic_atom": -99}, "ground_state": {"method": "r²SCAN+rVV10", "program": "dft", "energy_above_hull_meV_per_atom": 62, "magnetic_order": "antiferromagnetic"}, "notes_on_the_results": {"notes": ["In the calculated order, spins are parallel out to 2.59 Å, and opposed in half of the Fe–Fe pairs at 2.84 Å and in half at 2.97 Å. The real crystal's pattern can be another.", "It isn't an altermagnet, since a translation takes one spin's atoms to the other's, which makes the two spins' bands the same at every k-point. Of the orders that were searched, the best altermagnet lies 99 meV per magnetic atom higher. That compares the best order of each sort on the structure and k-points of the search's rougher runs, and so leaves out what each gains by relaxing.", "The remaining notes are on the crystal's structure and ground state.", "In its magnetic order, a distortion shifts atoms by up to 0.07 Å, which is averaged out in the structure that is given.", "The ground state's bands, in r²SCAN+rVV10, touch or overlap only slightly, and that functional can close a real gap."]}}